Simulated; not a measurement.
{"material": "amorphous Hf₀.₈La₀.₂O₁.₃₈N₀.₃₅ on 4H-SiC", "family": "amorphous insulators on GaN and silicon carbide", "design": {"channel": "4H-SiC", "host": "Hf", "guest": "La", "share": 0.2, "nitrogen": 0.2}, "what": "one periodic stack of amorphous Hf₀.₈La₀.₂O₁.₃₈N₀.₃₅ and 4H-SiC(0001), with two interfaces", "formula": "Hf28La7C120H24N15O56Si120", "method": "Quenched from the melt with the learned potential PET-MAD, and partly relaxed in r²SCAN with the channel's inner planes held. The barriers use this stack's line-up, HSE06 edges for the channel, and dielectric-dependent PBE0 edges for the vibrating glass. The channel is two mirrored halves, whose backs are capped with hydrogen and face each other across a gap.", "check_against_measurements": {"summary": "Barriers for holes were compared with 18 photoemission values from three groups, mostly of simple oxides on GaN. A change of insulator within one group's values was 0.63 eV off, against 1.03 eV for predicting no change, but among the metal oxides alone it was hardly better than predicting no change. Barriers for electrons failed the same check (1.6 eV off, no better than no change), and oxynitrides, the interface's own dipole and the other properties are unchecked.", "properties": {"barrier for holes": {"bar": "missed, with an error in a change of 0.63 eV, where 0.5 was allowed and predicting no change gives 1.03", "least_change_taken_as_resolved": "0.65 eV"}}, "failed": {"barrier for electrons": "an error in a change of 1.63 eV, against a bar of 0.50 and 1.60 for predicting no change"}}, "known_limit": "Against 12 measured cases on GaN and SiC, ten of this method's conduction edges were within about 0.8 eV, as often high as low. MgO's was about 3 eV too low, and that of an oxide of Al and Ti 1.5 eV too high. So a change in the barrier for electrons between insulators was no better than predicting none.", "caveats": ["By our own rule, a cell is partly crystallised if its cations' strongest Bragg peak is over half a perfect crystal's. Glassy ones have 0.15 to 0.4 of it, and some lie between.", "The hybrid's gaps of these glasses can miss those of real films by about 2 eV either way. Silica's is 9.9 eV against a measured 8.9 (Afanas'ev and Stesmans, 2000), and MgO's barriers on GaN are 2.3 eV for holes and 0.1 for electrons, against a measured 1.2 and 2.8 (Supardan and colleagues, 2019)."], "against_photoemission": "This very pair wasn't compared. In the check's HfO₂ on 4H-SiC, the insulator's conduction edge over the channel's valence edge is 0.23 eV above one group's measured value, and the barrier for holes is 0.57 eV above one group's measured value. Nitrogen moves the valence edge, and this design may miss by another amount.", "quench_ps": 13.8, "partly_crystallised": false, "strongest_bragg_peak_of_the_cations": 0.305, "barriers_ev": {"electrons": 0.435, "holes": 1.08}, "r2scan_gap_at_one_k_point_ev": 1.704, "largest_force_left_ev_angstrom": 0.06, "structure_from_learned_potential": {"lattice_angstrom": [[9.228, 5.328, 0.0], [-9.228, 5.328, 0.0], [0.0, 0.0, 44.33]], "sites_fractional": [["Si", 0.9929, 0.4946, 0.6216], ["Si", 0.1623, 0.8289, 0.6133], ["Si", 0.9971, 0.9975, 0.619], ["Si", 0.165, 0.3314, 0.6198], ["Si", 0.3293, 0.6687, 0.6204], ["Si", 0.3235, 0.1527, 0.6174], ["Si", 0.4989, 0.5051, 0.6198], ["Si", 0.6663, 0.8322, 0.6177], ["Si", 0.5, 0.9961, 0.6165], ["Si", 0.6583, 0.3284, 0.6216], ["Si", 0.8314, 0.6644, 0.6188], ["Si", 0.8312, 0.1632, 0.6197], ["C", 0.161, 0.6602, 0.6045], ["C", 0.3329, 0.9947, 0.6021], ["C", 0.1631, 0.1641, 0.6043], ["C", 0.3304, 0.5012, 0.6056], ["C", 0.4975, 0.8291, 0.6038], ["C", 0.4922, 0.3301, 0.6061], ["C", 0.6655, 0.6654, 0.6039], ["C", 0.8321, 0.9985, 0.6038], ["C", 0.6652, 0.1658, 0.6045], ["C", 0.8278, 0.4951, 0.6053], ["C", 0.9972, 0.8324, 0.6035], ["C", 0.9982, 0.331, 0.6051], ["Si", 0.1654, 0.6648, 0.5616], ["Si", 0.3335, 0.9993, 0.5602], ["Si", 0.1657, 0.1667, 0.5617], ["Si", 0.3327, 0.5003, 0.5623], ["Si", 0.4995, 0.8322, 0.5614], ["Si", 0.499, 0.3333, 0.5625], ["Si", 0.6663, 0.666, 0.5616], ["Si", 0.8333, 0.0002, 0.5616], ["Si", 0.6671, 0.1673, 0.5619], ["Si", 0.8321, 0.4982, 0.5625], ["Si", 0.9992, 0.833, 0.561], ["Si", 0.9995, 0.333, 0.5624], ["C", 0.1667, 0.5, 0.5473], ["C", 0.3333, 0.8333, 0.5473], ["C", 0.1667, 1.0, 0.5473], ["C", 0.3333, 0.3333, 0.5473], ["C", 0.5, 0.6667, 0.5473], ["C", 0.5, 0.1667, 0.5473], ["C", 0.6667, 0.5, 0.5473], ["C", 0.8333, 0.8333, 0.5473], ["C", 0.6667, 1.0, 0.5473], ["C", 0.8333, 0.3333, 0.5473], ["C", 0.0, 0.6667, 0.5473], ["C", 0.0, 0.1667, 0.5473], ["Si", 0.1667, 0.5, 0.5046], ["Si", 0.3333, 0.8333, 0.5046], ["Si", 0.1667, 1.0, 0.5046], ["Si", 0.3333, 0.3333, 0.5046], ["Si", 0.5, 0.6667, 0.5046], ["Si", 0.5, 0.1667, 0.5046], ["Si", 0.6667, 0.5, 0.5046], ["Si", 0.8333, 0.8333, 0.5046], ["Si", 0.6667, 1.0, 0.5046], ["Si", 0.8333, 0.3333, 0.5046], ["Si", 0.0, 0.6667, 0.5046], ["Si", 0.0, 0.1667, 0.5046], ["C", 0.1667, 0.6667, 0.4904], ["C", 0.3333, 0.0, 0.4904], ["C", 0.1667, 0.1667, 0.4904], ["C", 0.3333, 0.5, 0.4904], ["C", 0.5, 0.8333, 0.4904], ["C", 0.5, 0.3333, 0.4904], ["C", 0.6667, 0.6667, 0.4904], ["C", 0.8333, 0.0, 0.4904], ["C", 0.6667, 0.1667, 0.4904], ["C", 0.8333, 0.5, 0.4904], ["C", 0.0, 0.8333, 0.4904], ["C", 0.0, 0.3333, 0.4904], ["Si", 0.1667, 0.6667, 0.4478], ["Si", 0.3333, 0.0, 0.4478], ["Si", 0.1667, 0.1667, 0.4478], ["Si", 0.3333, 0.5, 0.4478], ["Si", 0.5, 0.8333, 0.4478], ["Si", 0.5, 0.3333, 0.4478], ["Si", 0.6667, 0.6667, 0.4478], ["Si", 0.8333, 0.0, 0.4478], ["Si", 0.6667, 0.1667, 0.4478], ["Si", 0.8333, 0.5, 0.4478], ["Si", 0.0, 0.8333, 0.4478], ["Si", 0.0, 0.3333, 0.4478], ["C", 1.0, 0.5, 0.4337], ["C", 0.1667, 0.8333, 0.4337], ["C", 0.0, 0.0, 0.4337], ["C", 0.1667, 0.3333, 0.4337], ["C", 0.3333, 0.6667, 0.4337], ["C", 0.3333, 0.1667, 0.4337], ["C", 0.5, 0.5, 0.4337], ["C", 0.6667, 0.8333, 0.4337], ["C", 0.5, 1.0, 0.4337], ["C", 0.6667, 0.3333, 0.4337], ["C", 0.8333, 0.6667, 0.4337], ["C", 0.8333, 0.1667, 0.4337], ["Si", 1.0, 0.5, 0.391], ["Si", 0.1667, 0.8333, 0.391], ["Si", 0.0, 0.0, 0.391], ["Si", 0.1667, 0.3333, 0.391], ["Si", 0.3333, 0.6667, 0.391], ["Si", 0.3333, 0.1667, 0.391], ["Si", 0.5, 0.5, 0.391], ["Si", 0.6667, 0.8333, 0.391], ["Si", 0.5, 1.0, 0.391], ["Si", 0.6667, 0.3333, 0.391], ["Si", 0.8333, 0.6667, 0.391], ["Si", 0.8333, 0.1667, 0.391], ["C", 0.1667, 0.6667, 0.3768], ["C", 0.3333, 0.0, 0.3768], ["C", 0.1667, 0.1667, 0.3768], ["C", 0.3333, 0.5, 0.3768], ["C", 0.5, 0.8333, 0.3768], ["C", 0.5, 0.3333, 0.3768], ["C", 0.6667, 0.6667, 0.3768], ["C", 0.8333, 0.0, 0.3768], ["C", 0.6667, 0.1667, 0.3768], ["C", 0.8333, 0.5, 0.3768], ["C", 0.0, 0.8333, 0.3768], ["C", 0.0, 0.3333, 0.3768], ["H", 0.1667, 0.6667, 0.3526], ["H", 0.3333, 0.0, 0.3526], ["H", 0.1667, 0.1667, 0.3526], ["H", 0.3333, 0.5, 0.3526], ["H", 0.5, 0.8333, 0.3526], ["H", 0.5, 0.3333, 0.3526], ["H", 0.6667, 0.6667, 0.3526], ["H", 0.8333, 0.0, 0.3526], ["H", 0.6667, 0.1667, 0.3526], ["H", 0.8333, 0.5, 0.3526], ["H", 0.0, 0.8333, 0.3526], ["H", 0.0, 0.3333, 0.3526], ["Si", 0.0034, 0.5067, 0.9998], ["Si", 0.1706, 0.8381, 0.0013], ["Si", 0.0019, 0.0088, 0.0031], ["Si", 0.1655, 0.3351, 0.002], ["Si", 0.3325, 0.6665, 0.9996], ["Si", 0.3364, 0.1702, 0.0005], ["Si", 0.4977, 0.5028, 0.9978], ["Si", 0.6673, 0.8359, 0.0004], ["Si", 0.5025, 0.0028, 0.9973], ["Si", 0.6699, 0.3398, 0.0003], ["Si", 0.834, 0.6717, 0.9995], ["Si", 0.8348, 0.1718, 0.0001], ["C", 0.1687, 0.6704, 0.0143], ["C", 0.3374, 0.0034, 0.0137], ["C", 0.1704, 0.171, 0.0154], ["C", 0.3338, 0.5025, 0.0142], ["C", 0.499, 0.8353, 0.013], ["C", 0.5023, 0.3386, 0.0138], ["C", 0.6658, 0.6677, 0.0138], ["C", 0.8328, 0.0041, 0.0149], ["C", 0.6666, 0.1699, 0.013], ["C", 0.8364, 0.5054, 0.0139], ["C", 0.0021, 0.8386, 0.0141], ["C", 0.9998, 0.3384, 0.0144], ["Si", 0.1671, 0.667, 0.057], ["Si", 0.3347, 0.0007, 0.0566], ["Si", 0.1676, 0.1675, 0.0575], ["Si", 0.334, 0.5009, 0.0568], ["Si", 0.4995, 0.8336, 0.0562], ["Si", 0.5005, 0.3348, 0.0565], ["Si", 0.6661, 0.6661, 0.0564], ["Si", 0.8328, 0.0005, 0.0573], ["Si", 0.6661, 0.1668, 0.0563], ["Si", 0.8336, 0.5007, 0.0567], ["Si", 0.0001, 0.8339, 0.057], ["Si", 0.9995, 0.3345, 0.057], ["C", 0.1667, 0.5, 0.0709], ["C", 0.3333, 0.8333, 0.0709], ["C", 0.1667, 1.0, 0.0709], ["C", 0.3333, 0.3333, 0.0709], ["C", 0.5, 0.6667, 0.0709], ["C", 0.5, 0.1667, 0.0709], ["C", 0.6667, 0.5, 0.0709], ["C", 0.8333, 0.8333, 0.0709], ["C", 0.6667, 1.0, 0.0709], ["C", 0.8333, 0.3333, 0.0709], ["C", 0.0, 0.6667, 0.0709], ["C", 0.0, 0.1667, 0.0709], ["Si", 0.1667, 0.5, 0.1136], ["Si", 0.3333, 0.8333, 0.1136], ["Si", 0.1667, 1.0, 0.1136], ["Si", 0.3333, 0.3333, 0.1136], ["Si", 0.5, 0.6667, 0.1136], ["Si", 0.5, 0.1667, 0.1136], ["Si", 0.6667, 0.5, 0.1136], ["Si", 0.8333, 0.8333, 0.1136], ["Si", 0.6667, 1.0, 0.1136], ["Si", 0.8333, 0.3333, 0.1136], ["Si", 0.0, 0.6667, 0.1136], ["Si", 0.0, 0.1667, 0.1136], ["C", 0.1667, 0.6667, 0.1278], ["C", 0.3333, 0.0, 0.1278], ["C", 0.1667, 0.1667, 0.1278], ["C", 0.3333, 0.5, 0.1278], ["C", 0.5, 0.8333, 0.1278], ["C", 0.5, 0.3333, 0.1278], ["C", 0.6667, 0.6667, 0.1278], ["C", 0.8333, 0.0, 0.1278], ["C", 0.6667, 0.1667, 0.1278], ["C", 0.8333, 0.5, 0.1278], ["C", 0.0, 0.8333, 0.1278], ["C", 0.0, 0.3333, 0.1278], ["Si", 0.1667, 0.6667, 0.1704], ["Si", 0.3333, 0.0, 0.1704], ["Si", 0.1667, 0.1667, 0.1704], ["Si", 0.3333, 0.5, 0.1704], ["Si", 0.5, 0.8333, 0.1704], ["Si", 0.5, 0.3333, 0.1704], ["Si", 0.6667, 0.6667, 0.1704], ["Si", 0.8333, 0.0, 0.1704], ["Si", 0.6667, 0.1667, 0.1704], ["Si", 0.8333, 0.5, 0.1704], ["Si", 0.0, 0.8333, 0.1704], ["Si", 0.0, 0.3333, 0.1704], ["C", 1.0, 0.5, 0.1845], ["C", 0.1667, 0.8333, 0.1845], ["C", 0.0, 0.0, 0.1845], ["C", 0.1667, 0.3333, 0.1845], ["C", 0.3333, 0.6667, 0.1845], ["C", 0.3333, 0.1667, 0.1845], ["C", 0.5, 0.5, 0.1845], ["C", 0.6667, 0.8333, 0.1845], ["C", 0.5, 1.0, 0.1845], ["C", 0.6667, 0.3333, 0.1845], ["C", 0.8333, 0.6667, 0.1845], ["C", 0.8333, 0.1667, 0.1845], ["Si", 1.0, 0.5, 0.2272], ["Si", 0.1667, 0.8333, 0.2272], ["Si", 0.0, 0.0, 0.2272], ["Si", 0.1667, 0.3333, 0.2272], ["Si", 0.3333, 0.6667, 0.2272], ["Si", 0.3333, 0.1667, 0.2272], ["Si", 0.5, 0.5, 0.2272], ["Si", 0.6667, 0.8333, 0.2272], ["Si", 0.5, 1.0, 0.2272], ["Si", 0.6667, 0.3333, 0.2272], ["Si", 0.8333, 0.6667, 0.2272], ["Si", 0.8333, 0.1667, 0.2272], ["C", 0.1667, 0.6667, 0.2414], ["C", 0.3333, 0.0, 0.2414], ["C", 0.1667, 0.1667, 0.2414], ["C", 0.3333, 0.5, 0.2414], ["C", 0.5, 0.8333, 0.2414], ["C", 0.5, 0.3333, 0.2414], ["C", 0.6667, 0.6667, 0.2414], ["C", 0.8333, 0.0, 0.2414], ["C", 0.6667, 0.1667, 0.2414], ["C", 0.8333, 0.5, 0.2414], ["C", 0.0, 0.8333, 0.2414], ["C", 0.0, 0.3333, 0.2414], ["H", 0.1667, 0.6667, 0.2656], ["H", 0.3333, 0.0, 0.2656], ["H", 0.1667, 0.1667, 0.2656], ["H", 0.3333, 0.5, 0.2656], ["H", 0.5, 0.8333, 0.2656], ["H", 0.5, 0.3333, 0.2656], ["H", 0.6667, 0.6667, 0.2656], ["H", 0.8333, 0.0, 0.2656], ["H", 0.6667, 0.1667, 0.2656], ["H", 0.8333, 0.5, 0.2656], ["H", 0.0, 0.8333, 0.2656], ["H", 0.0, 0.3333, 0.2656], ["O", 0.0079, 0.0261, 0.9656], ["O", 0.5817, 0.9738, 0.7782], ["Hf", 0.723, 0.7371, 0.8162], ["O", 0.4121, 0.512, 0.7289], ["N", 0.8895, 0.4098, 0.8286], ["O", 0.5501, 0.7368, 0.9022], ["La", 0.9519, 0.8259, 0.744], ["O", 0.6724, 0.5076, 0.9128], ["Hf", 0.8462, 0.5097, 0.9344], ["O", 0.3218, 0.0453, 0.7853], ["O", 0.3953, 0.3189, 0.8543], ["N", 0.2244, 0.5689, 0.9022], ["N", 0.3963, 0.3453, 0.7789], ["La", 0.2642, 0.8883, 0.6801], ["O", 0.7942, 0.7338, 0.8597], ["O", 0.7817, 0.7996, 0.7118], ["O", 0.2973, 0.1064, 0.6533], ["O", 0.0198, 0.7095, 0.9125], ["N", 0.7606, 0.9788, 0.8271], ["O", 0.35, 0.8577, 0.9045], ["O", 0.3129, 0.649, 0.9621], ["O", 0.9669, 0.1379, 0.7138], ["O", 0.6791, 0.3556, 0.9625], ["Hf", 0.5585, 0.5109, 0.7565], ["Hf", 0.3919, 0.2264, 0.8158], ["N", 0.8291, 0.1535, 0.6585], ["O", 0.5489, 0.7123, 0.8446], ["N", 0.0763, 0.274, 0.9064], ["O", 0.5494, 0.2036, 0.9066], ["O", 0.1033, 0.7312, 0.7769], ["Hf", 0.0025, 0.8484, 0.8752], ["O", 0.0646, 0.7129, 0.7153], ["O", 0.9599, 0.4382, 0.7673], ["Hf", 0.3826, 0.721, 0.865], ["O", 0.6393, 0.2654, 0.7728], ["O", 0.5084, 0.0026, 0.9602], ["O", 0.3474, 0.7541, 0.7375], ["La", 0.5003, 0.7126, 0.6929], ["N", 0.6368, 0.3147, 0.66], ["Hf", 0.015, 0.8718, 0.9404], ["La", 0.8112, 0.5186, 0.6906], ["O", 0.3927, 0.828, 0.8198], ["O", 0.5531, 0.9473, 0.868], ["O", 0.8774, 0.419, 0.8972], ["La", 0.393, 0.305, 0.6832], ["Hf", 0.5866, 0.0193, 0.8229], ["La", 0.6874, 0.4032, 0.8626], ["Hf", 0.4319, 0.7595, 0.7782], ["O", 0.1671, 0.3276, 0.6572], ["La", 0.8038, 0.1525, 0.7496], ["O", 0.009, 0.5229, 0.962], ["O", 0.8133, 0.2967, 0.7091], ["O", 0.6692, 0.8366, 0.6545], ["Hf", 0.4386, 0.1768, 0.7474], ["O", 0.1471, 0.0114, 0.9035], ["N", 0.4449, 0.0772, 0.7099], ["N", 0.8412, 0.6813, 0.9607], ["O", 0.3298, 0.6924, 0.6572], ["Hf", 0.9244, 0.1088, 0.9315], ["O", 0.4998, 0.5232, 0.6568], ["O", 0.8416, 0.1744, 0.9634], ["O", 0.5499, 0.1861, 0.8322], ["O", 0.7495, 0.0551, 0.9061], ["O", 0.1989, 0.5677, 0.8438], ["Hf", 0.0026, 0.3312, 0.6824], ["O", 0.6686, 0.8345, 0.9639], ["Hf", 0.9814, 0.0832, 0.8183], ["O", 0.5861, 0.7014, 0.7789], ["O", 0.2547, 0.1853, 0.7305], ["Hf", 0.0739, 0.417, 0.8086], ["Hf", 0.2694, 0.4434, 0.9318], ["O", 0.6648, 0.9825, 0.7076], ["Hf", 0.2126, 0.3294, 0.7504], ["N", 0.4858, 0.5001, 0.9584], ["Hf", 0.6345, 0.1421, 0.6833], ["Hf", 0.1892, 0.2051, 0.8745], ["Hf", 0.0484, 0.4143, 0.8754], ["Hf", 0.7991, 0.4466, 0.7895], ["O", 0.1514, 0.3257, 0.9656], ["N", 0.943, 0.8729, 0.8], ["O", 0.3441, 0.331, 0.9092], ["Hf", 0.7258, 0.8916, 0.8743], ["O", 0.8399, 0.6745, 0.6547], ["O", 0.1161, 0.7993, 0.848], ["O", 0.7854, 0.591, 0.758], ["O", 0.4909, 0.9875, 0.6535], ["O", 0.2451, 0.5493, 0.7794], ["Hf", 0.6602, 0.6915, 0.9337], ["Hf", 0.131, 0.6081, 0.7436], ["O", 0.5636, 0.3759, 0.7247], ["O", 0.6823, 0.5253, 0.8142], ["Hf", 0.5476, 0.0234, 0.9153], ["O", 0.172, 0.8381, 0.9638], ["N", 0.8543, 0.8705, 0.9144], ["Hf", 0.1419, 0.8803, 0.8074], ["N", 0.0838, 0.2842, 0.8442], ["N", 0.9931, 0.4902, 0.66], ["O", 0.1863, 0.0845, 0.8312], ["O", 0.9682, 0.0159, 0.8651], ["Hf", 0.208, 0.7088, 0.9311], ["O", 0.1304, 0.4341, 0.7218], ["Hf", 0.839, 0.9809, 0.684], ["O", 0.3467, 0.1743, 0.9638], ["O", 0.9914, 0.9891, 0.6556], ["N", 0.0417, 0.2283, 0.7817], ["Hf", 0.4893, 0.3186, 0.9353]]}, "structure_after_r2scan": {"lattice_angstrom": [[9.228, 5.328, 0.0], [-9.228, 5.328, 0.0], [0.0, 0.0, 44.33]], "sites_fractional": [["Si", 0.9935, 0.4933, 0.6216], ["Si", 0.1626, 0.8285, 0.6082], ["Si", 0.9984, 0.9986, 0.6184], ["Si", 0.1665, 0.3313, 0.6193], ["Si", 0.3332, 0.6695, 0.6203], ["Si", 0.324, 0.1533, 0.6175], ["Si", 0.4995, 0.5043, 0.6197], ["Si", 0.668, 0.8315, 0.6176], ["Si", 0.503, 0.9958, 0.6164], ["Si", 0.6597, 0.3284, 0.6215], ["Si", 0.8317, 0.6626, 0.6186], ["Si", 0.8327, 0.1625, 0.6196], ["C", 0.1628, 0.6612, 0.605], ["C", 0.3337, 0.9942, 0.6024], ["C", 0.1644, 0.1641, 0.604], ["C", 0.3315, 0.5014, 0.6055], ["C", 0.4996, 0.8293, 0.6036], ["C", 0.493, 0.3294, 0.6062], ["C", 0.6666, 0.6646, 0.604], ["C", 0.833, 0.9978, 0.6036], ["C", 0.6664, 0.1658, 0.6045], ["C", 0.8292, 0.4948, 0.6052], ["C", 0.9975, 0.8319, 0.6033], ["C", 0.9995, 0.331, 0.605], ["Si", 0.1658, 0.6644, 0.561], ["Si", 0.3343, 0.9998, 0.5598], ["Si", 0.1659, 0.1672, 0.5616], ["Si", 0.3333, 0.5006, 0.5624], ["Si", 0.5004, 0.8322, 0.5614], ["Si", 0.4988, 0.3334, 0.5626], ["Si", 0.6661, 0.6655, 0.5617], ["Si", 0.8334, 0.0004, 0.5616], ["Si", 0.6677, 0.1672, 0.562], ["Si", 0.8317, 0.4976, 0.5625], ["Si", 0.9986, 0.8331, 0.5603], ["Si", 0.9992, 0.3325, 0.5624], ["C", 0.1667, 0.5, 0.5473], ["C", 0.3333, 0.8333, 0.5473], ["C", 0.1667, 1.0, 0.5473], ["C", 0.3333, 0.3333, 0.5473], ["C", 0.5, 0.6667, 0.5473], ["C", 0.5, 0.1667, 0.5473], ["C", 0.6667, 0.5, 0.5473], ["C", 0.8333, 0.8333, 0.5473], ["C", 0.6667, 1.0, 0.5473], ["C", 0.8333, 0.3333, 0.5473], ["C", 0.0, 0.6667, 0.5473], ["C", 0.0, 0.1667, 0.5473], ["Si", 0.1667, 0.5, 0.5046], ["Si", 0.3333, 0.8333, 0.5046], ["Si", 0.1667, 1.0, 0.5046], ["Si", 0.3333, 0.3333, 0.5046], ["Si", 0.5, 0.6667, 0.5046], ["Si", 0.5, 0.1667, 0.5046], ["Si", 0.6667, 0.5, 0.5046], ["Si", 0.8333, 0.8333, 0.5046], ["Si", 0.6667, 1.0, 0.5046], ["Si", 0.8333, 0.3333, 0.5046], ["Si", 0.0, 0.6667, 0.5046], ["Si", 0.0, 0.1667, 0.5046], ["C", 0.1667, 0.6667, 0.4904], ["C", 0.3333, 0.0, 0.4904], ["C", 0.1667, 0.1667, 0.4904], ["C", 0.3333, 0.5, 0.4904], ["C", 0.5, 0.8333, 0.4904], ["C", 0.5, 0.3333, 0.4904], ["C", 0.6667, 0.6667, 0.4904], ["C", 0.8333, 0.0, 0.4904], ["C", 0.6667, 0.1667, 0.4904], ["C", 0.8333, 0.5, 0.4904], ["C", 0.0, 0.8333, 0.4904], ["C", 0.0, 0.3333, 0.4904], ["Si", 0.1667, 0.6667, 0.4478], ["Si", 0.3333, 0.0, 0.4478], ["Si", 0.1667, 0.1667, 0.4478], ["Si", 0.3333, 0.5, 0.4478], ["Si", 0.5, 0.8333, 0.4478], ["Si", 0.5, 0.3333, 0.4478], ["Si", 0.6667, 0.6667, 0.4478], ["Si", 0.8333, 0.0, 0.4478], ["Si", 0.6667, 0.1667, 0.4478], ["Si", 0.8333, 0.5, 0.4478], ["Si", 0.0, 0.8333, 0.4478], ["Si", 0.0, 0.3333, 0.4478], ["C", 1.0, 0.5, 0.4337], ["C", 0.1667, 0.8333, 0.4337], ["C", 0.0, 0.0, 0.4337], ["C", 0.1667, 0.3333, 0.4337], ["C", 0.3333, 0.6667, 0.4337], ["C", 0.3333, 0.1667, 0.4337], ["C", 0.5, 0.5, 0.4337], ["C", 0.6667, 0.8333, 0.4337], ["C", 0.5, 1.0, 0.4337], ["C", 0.6667, 0.3333, 0.4337], ["C", 0.8333, 0.6667, 0.4337], ["C", 0.8333, 0.1667, 0.4337], ["Si", 1.0, 0.5, 0.391], ["Si", 0.1667, 0.8333, 0.391], ["Si", 0.0, 0.0, 0.391], ["Si", 0.1667, 0.3333, 0.391], ["Si", 0.3333, 0.6667, 0.391], ["Si", 0.3333, 0.1667, 0.391], ["Si", 0.5, 0.5, 0.391], ["Si", 0.6667, 0.8333, 0.391], ["Si", 0.5, 1.0, 0.391], ["Si", 0.6667, 0.3333, 0.391], ["Si", 0.8333, 0.6667, 0.391], ["Si", 0.8333, 0.1667, 0.391], ["C", 0.1667, 0.6667, 0.3768], ["C", 0.3333, 0.0, 0.3768], ["C", 0.1667, 0.1667, 0.3768], ["C", 0.3333, 0.5, 0.3768], ["C", 0.5, 0.8333, 0.3768], ["C", 0.5, 0.3333, 0.3768], ["C", 0.6667, 0.6667, 0.3768], ["C", 0.8333, 0.0, 0.3768], ["C", 0.6667, 0.1667, 0.3768], ["C", 0.8333, 0.5, 0.3768], ["C", 0.0, 0.8333, 0.3768], ["C", 0.0, 0.3333, 0.3768], ["H", 0.1667, 0.6667, 0.3526], ["H", 0.3333, 0.0, 0.3526], ["H", 0.1667, 0.1667, 0.3526], ["H", 0.3333, 0.5, 0.3526], ["H", 0.5, 0.8333, 0.3526], ["H", 0.5, 0.3333, 0.3526], ["H", 0.6667, 0.6667, 0.3526], ["H", 0.8333, 0.0, 0.3526], ["H", 0.6667, 0.1667, 0.3526], ["H", 0.8333, 0.5, 0.3526], ["H", 0.0, 0.8333, 0.3526], ["H", 0.0, 0.3333, 0.3526], ["Si", 0.0033, 0.5043, 0.9997], ["Si", 0.1713, 0.8366, 0.0011], ["Si", 0.0022, 0.0076, 0.0029], ["Si", 0.165, 0.3333, 0.0017], ["Si", 0.3322, 0.6647, 0.9995], ["Si", 0.3364, 0.1685, 0.0004], ["Si", 0.4975, 0.501, 0.9976], ["Si", 0.6673, 0.8345, 0.0001], ["Si", 0.503, 0.0016, 0.9972], ["Si", 0.67, 0.3377, 0.0002], ["Si", 0.8345, 0.6702, 0.9991], ["Si", 0.8346, 0.17, 0.9999], ["C", 0.1687, 0.6688, 0.0142], ["C", 0.3376, 0.0022, 0.0137], ["C", 0.1705, 0.1698, 0.0153], ["C", 0.3334, 0.5008, 0.014], ["C", 0.4993, 0.834, 0.0128], ["C", 0.5025, 0.3369, 0.0136], ["C", 0.6661, 0.6667, 0.0135], ["C", 0.8329, 0.0026, 0.0147], ["C", 0.6669, 0.1685, 0.013], ["C", 0.8364, 0.5036, 0.0138], ["C", 0.0026, 0.8374, 0.0139], ["C", 0.9997, 0.3365, 0.0144], ["Si", 0.1671, 0.6667, 0.0568], ["Si", 0.3347, 0.0004, 0.0565], ["Si", 0.1678, 0.1673, 0.0574], ["Si", 0.3339, 0.5004, 0.0566], ["Si", 0.4994, 0.8333, 0.0561], ["Si", 0.5006, 0.3344, 0.0564], ["Si", 0.6661, 0.6658, 0.0563], ["Si", 0.8328, 0.0003, 0.057], ["Si", 0.6662, 0.1666, 0.0562], ["Si", 0.8337, 0.5005, 0.0566], ["Si", 0.0002, 0.8337, 0.0568], ["Si", 0.9995, 0.3341, 0.0569], ["C", 0.1667, 0.5, 0.0709], ["C", 0.3333, 0.8333, 0.0709], ["C", 0.1667, 1.0, 0.0709], ["C", 0.3333, 0.3333, 0.0709], ["C", 0.5, 0.6667, 0.0709], ["C", 0.5, 0.1667, 0.0709], ["C", 0.6667, 0.5, 0.0709], ["C", 0.8333, 0.8333, 0.0709], ["C", 0.6667, 1.0, 0.0709], ["C", 0.8333, 0.3333, 0.0709], ["C", 0.0, 0.6667, 0.0709], ["C", 0.0, 0.1667, 0.0709], ["Si", 0.1667, 0.5, 0.1136], ["Si", 0.3333, 0.8333, 0.1136], ["Si", 0.1667, 1.0, 0.1136], ["Si", 0.3333, 0.3333, 0.1136], ["Si", 0.5, 0.6667, 0.1136], ["Si", 0.5, 0.1667, 0.1136], ["Si", 0.6667, 0.5, 0.1136], ["Si", 0.8333, 0.8333, 0.1136], ["Si", 0.6667, 1.0, 0.1136], ["Si", 0.8333, 0.3333, 0.1136], ["Si", 0.0, 0.6667, 0.1136], ["Si", 0.0, 0.1667, 0.1136], ["C", 0.1667, 0.6667, 0.1278], ["C", 0.3333, 0.0, 0.1278], ["C", 0.1667, 0.1667, 0.1278], ["C", 0.3333, 0.5, 0.1278], ["C", 0.5, 0.8333, 0.1278], ["C", 0.5, 0.3333, 0.1278], ["C", 0.6667, 0.6667, 0.1278], ["C", 0.8333, 0.0, 0.1278], ["C", 0.6667, 0.1667, 0.1278], ["C", 0.8333, 0.5, 0.1278], ["C", 0.0, 0.8333, 0.1278], ["C", 0.0, 0.3333, 0.1278], ["Si", 0.1667, 0.6667, 0.1704], ["Si", 0.3333, 0.0, 0.1704], ["Si", 0.1667, 0.1667, 0.1704], ["Si", 0.3333, 0.5, 0.1704], ["Si", 0.5, 0.8333, 0.1704], ["Si", 0.5, 0.3333, 0.1704], ["Si", 0.6667, 0.6667, 0.1704], ["Si", 0.8333, 0.0, 0.1704], ["Si", 0.6667, 0.1667, 0.1704], ["Si", 0.8333, 0.5, 0.1704], ["Si", 0.0, 0.8333, 0.1704], ["Si", 0.0, 0.3333, 0.1704], ["C", 1.0, 0.5, 0.1845], ["C", 0.1667, 0.8333, 0.1845], ["C", 0.0, 0.0, 0.1845], ["C", 0.1667, 0.3333, 0.1845], ["C", 0.3333, 0.6667, 0.1845], ["C", 0.3333, 0.1667, 0.1845], ["C", 0.5, 0.5, 0.1845], ["C", 0.6667, 0.8333, 0.1845], ["C", 0.5, 1.0, 0.1845], ["C", 0.6667, 0.3333, 0.1845], ["C", 0.8333, 0.6667, 0.1845], ["C", 0.8333, 0.1667, 0.1845], ["Si", 1.0, 0.5, 0.2272], ["Si", 0.1667, 0.8333, 0.2272], ["Si", 0.0, 0.0, 0.2272], ["Si", 0.1667, 0.3333, 0.2272], ["Si", 0.3333, 0.6667, 0.2272], ["Si", 0.3333, 0.1667, 0.2272], ["Si", 0.5, 0.5, 0.2272], ["Si", 0.6667, 0.8333, 0.2272], ["Si", 0.5, 1.0, 0.2272], ["Si", 0.6667, 0.3333, 0.2272], ["Si", 0.8333, 0.6667, 0.2272], ["Si", 0.8333, 0.1667, 0.2272], ["C", 0.1667, 0.6667, 0.2414], ["C", 0.3333, 0.0, 0.2414], ["C", 0.1667, 0.1667, 0.2414], ["C", 0.3333, 0.5, 0.2414], ["C", 0.5, 0.8333, 0.2414], ["C", 0.5, 0.3333, 0.2414], ["C", 0.6667, 0.6667, 0.2414], ["C", 0.8333, 0.0, 0.2414], ["C", 0.6667, 0.1667, 0.2414], ["C", 0.8333, 0.5, 0.2414], ["C", 0.0, 0.8333, 0.2414], ["C", 0.0, 0.3333, 0.2414], ["H", 0.1667, 0.6667, 0.2656], ["H", 0.3333, 0.0, 0.2656], ["H", 0.1667, 0.1667, 0.2656], ["H", 0.3333, 0.5, 0.2656], ["H", 0.5, 0.8333, 0.2656], ["H", 0.5, 0.3333, 0.2656], ["H", 0.6667, 0.6667, 0.2656], ["H", 0.8333, 0.0, 0.2656], ["H", 0.6667, 0.1667, 0.2656], ["H", 0.8333, 0.5, 0.2656], ["H", 0.0, 0.8333, 0.2656], ["H", 0.0, 0.3333, 0.2656], ["O", 0.0082, 0.0233, 0.9655], ["O", 0.5898, 0.9693, 0.7781], ["Hf", 0.7253, 0.7323, 0.8166], ["O", 0.4212, 0.5068, 0.7278], ["N", 0.8953, 0.4054, 0.8285], ["O", 0.5534, 0.7318, 0.9018], ["La", 0.9586, 0.8226, 0.7443], ["O", 0.6736, 0.5043, 0.9129], ["Hf", 0.8473, 0.5065, 0.9346], ["O", 0.3293, 0.0429, 0.7853], ["O", 0.4013, 0.3136, 0.8545], ["N", 0.2267, 0.5659, 0.9021], ["N", 0.4018, 0.3413, 0.7783], ["La", 0.2753, 0.8912, 0.6812], ["O", 0.7965, 0.7267, 0.8599], ["O", 0.7874, 0.7964, 0.7113], ["O", 0.2991, 0.1048, 0.6532], ["O", 0.0212, 0.7065, 0.9125], ["N", 0.7641, 0.9698, 0.8271], ["O", 0.3538, 0.8553, 0.9047], ["O", 0.313, 0.6461, 0.9619], ["O", 0.9726, 0.136, 0.7132], ["O", 0.679, 0.3526, 0.9624], ["Hf", 0.5659, 0.5069, 0.7562], ["Hf", 0.3966, 0.2234, 0.8158], ["N", 0.8321, 0.1526, 0.6583], ["O", 0.5493, 0.7043, 0.8441], ["N", 0.0798, 0.2707, 0.9061], ["O", 0.5505, 0.2002, 0.9064], ["O", 0.1158, 0.7319, 0.7766], ["Hf", 0.0046, 0.8412, 0.8753], ["O", 0.0727, 0.7094, 0.7151], ["O", 0.9669, 0.4366, 0.7675], ["Hf", 0.3872, 0.7156, 0.8652], ["O", 0.6471, 0.2602, 0.7719], ["O", 0.5095, 0.002, 0.96], ["O", 0.3563, 0.7495, 0.7368], ["La", 0.5047, 0.7113, 0.6932], ["N", 0.641, 0.3156, 0.66], ["Hf", 0.0179, 0.8711, 0.9404], ["La", 0.8162, 0.5202, 0.6909], ["O", 0.3983, 0.8242, 0.8194], ["O", 0.5565, 0.9429, 0.8677], ["O", 0.8798, 0.4169, 0.8971], ["La", 0.3987, 0.3048, 0.6836], ["Hf", 0.5904, 0.0144, 0.8228], ["La", 0.688, 0.4006, 0.8628], ["Hf", 0.4388, 0.7558, 0.778], ["O", 0.1694, 0.326, 0.6566], ["La", 0.8107, 0.1521, 0.7494], ["O", 0.0086, 0.5188, 0.962], ["O", 0.8199, 0.2978, 0.7087], ["O", 0.6721, 0.8363, 0.6543], ["Hf", 0.4441, 0.1721, 0.7474], ["O", 0.1494, 0.0067, 0.9037], ["N", 0.4493, 0.0722, 0.7096], ["N", 0.8424, 0.6789, 0.9602], ["O", 0.3347, 0.6942, 0.657], ["Hf", 0.9265, 0.1079, 0.9317], ["O", 0.5002, 0.5212, 0.6566], ["O", 0.8404, 0.1719, 0.9632], ["O", 0.5566, 0.1841, 0.8317], ["O", 0.7533, 0.055, 0.9056], ["O", 0.2042, 0.5627, 0.8437], ["Hf", 0.009, 0.3318, 0.6823], ["O", 0.669, 0.8322, 0.9635], ["Hf", 0.9864, 0.0781, 0.8183], ["O", 0.5929, 0.6974, 0.7784], ["O", 0.2585, 0.1786, 0.7301], ["Hf", 0.0813, 0.4139, 0.8089], ["Hf", 0.2723, 0.4412, 0.932], ["O", 0.67, 0.9812, 0.7071], ["Hf", 0.218, 0.3239, 0.7505], ["N", 0.4862, 0.4972, 0.9582], ["Hf", 0.6432, 0.1441, 0.6829], ["Hf", 0.1931, 0.2002, 0.8746], ["Hf", 0.051, 0.4101, 0.8755], ["Hf", 0.8047, 0.4413, 0.7895], ["O", 0.1507, 0.3223, 0.9653], ["N", 0.9487, 0.8669, 0.8001], ["O", 0.3474, 0.3297, 0.909], ["Hf", 0.7307, 0.8891, 0.8746], ["O", 0.8447, 0.6745, 0.6545], ["O", 0.121, 0.7959, 0.8482], ["O", 0.7929, 0.5846, 0.7566], ["O", 0.4964, 0.9904, 0.6533], ["O", 0.2524, 0.5443, 0.779], ["Hf", 0.6637, 0.689, 0.9339], ["Hf", 0.1392, 0.6048, 0.7437], ["O", 0.5694, 0.3698, 0.7244], ["O", 0.6857, 0.5203, 0.8129], ["Hf", 0.5505, 0.0213, 0.9152], ["O", 0.1732, 0.8355, 0.9636], ["N", 0.8566, 0.8697, 0.9143], ["Hf", 0.1493, 0.8775, 0.8078], ["N", 0.0895, 0.2795, 0.8441], ["N", 0.9964, 0.4884, 0.6597], ["O", 0.192, 0.0812, 0.831], ["O", 0.9732, 0.0099, 0.8647], ["Hf", 0.2097, 0.7065, 0.9308], ["O", 0.1377, 0.4319, 0.7212], ["Hf", 0.8432, 0.9785, 0.6839], ["O", 0.346, 0.1717, 0.9636], ["O", 0.9934, 0.9888, 0.6549], ["N", 0.0458, 0.2231, 0.7813], ["Hf", 0.4901, 0.315, 0.9353]]}, "definitions": "The barrier for holes is the channel's valence edge less the insulator's, and that for electrons is the insulator's conduction edge less the channel's. By our own rule, the glass's valence edge passes over one filled level for every 20 anions, which in oxides usually puts it 0.2 to 0.7 eV under the highest, and with nitrogen can put it further. Its conduction edge passes over up to as many empty levels that are spread over fewer than ten atoms.", "run_times": ["r²SCAN and HSE06 on the channel's crystal (8 atoms): 8 s on 16 vCPUs (Intel Xeon).", "melt, quench and vibrations of the glass with PET-MAD, 6 runs (98 atoms): 1,783 to 2,175 s each on 4 vCPUs (AMD EPYC).", "r²SCAN relaxation of the glass in the DFT code, 6 runs (98 atoms): 280 to 659 s each on 16 vCPUs (AMD EPYC, Intel Xeon).", "levels of the glass in the DFT code, once with HSE06 and twice with dielectric-dependent PBE0, 6 runs (98 atoms): 668 to 1,405 s each on 16 vCPUs (AMD EPYC, Intel Xeon).", "melt and quench of the insulator on the channel with PET-MAD, 10 runs (274 atoms): 1,277 to 2,899 s each on 16 vCPUs (AMD EPYC).", "r²SCAN relaxation of the stack in the DFT code, 10 runs (370 atoms): 274 to 670 s each on 16 vCPUs (AMD EPYC, Intel Xeon)."]}